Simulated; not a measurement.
{"formula": "BiTeSe3", "space_group": "P2_1/m", "property": "relaxed structure and formation energy", "method": {"name": "r²SCAN+rVV10", "program": "dft", "known_error": "On compounds with a large volume per atom in our tests, it missed measured formation enthalpies by 0.06 eV per atom and volumes by 1.7% on average. Its competing phases and elements may have used any of our builds. Put on one zero, their energies agreed within 0.13 meV per atom in nine of ten, but about one magnetic run in fifty ended in another state."}, "notes": ["The values with spin–orbit coupling rest on a further run, with no atom moved. All the others leave it out. In our tests on four compounds of Pb, formation energies lay 0.12 eV per atom below measured enthalpies on average without the coupling, and 0.03 below with it.", "The hull is built from a list of measured and predicted phases of these elements, in the same method. Most of those were relaxed by a learned potential and then loosely by DFT, which in a few left the potential's cell as it was.", "Without spin–orbit coupling, which lowers free atoms of Tl, Pb, Bi and Po, the cohesive energy is too high.", "The states at the Fermi level are averaged over about 0.1 eV.", "A label such as Se1 counts that element's sites, in the structure's order.", "The formation energy is relative to rhombohedral Bi, trigonal Te and trigonal Se.", "Our list of phases has no other structure of this formula, so none was compared."], "caution": "Some of these results are doubtful; see the notes after them.", "values": {"formation_energy_eV_per_atom": -0.1, "energy_above_hull_meV_per_atom": 127, "cohesive_energy_eV_per_atom": 2.73, "band_gap_eV": 0.0, "states_at_fermi_level_per_eV_per_atom": 0.3, "unenhanced_sommerfeld_coefficient_mJ_per_K2_per_mol_of_atoms": 0.7, "density_g_per_cm3": 6.12, "volume_Å3_per_atom": 31.12, "magnetic_order": "none", "formation_energy_with_spin_orbit_eV_per_atom": -0.051, "band_gap_with_spin_orbit_eV": 0.0, "states_at_fermi_level_with_spin_orbit_per_eV_per_atom": 0.33, "dimensions_of_bonding": 3, "is_polar": false, "nearest_neighbours_Å": {"Te–Se": 2.47, "Bi–Se": 2.87}, "neighbours": {"Bi": "6 Se at 2.87 to 3.05 Å [BiSe₆ octahedron, angles 84 to 99°]", "Te": "6 Se (1 at 2.47 and 5 at 2.97 to 3.31 Å) [TeSe₆ octahedron, uneven bonds, angles 78 to 98°]", "Se1": "2 Te at 2.97 Å and 3 Bi (1 at 3.00 and 2 at 3.05 Å)", "Se2": "3 Te (1 at 2.47 and 2 at 3.03 Å)", "Se3": "3 Bi (2 at 2.87 and 1 at 2.88 Å) and 1 Te at 3.31 Å"}, "shortest_distances_of_other_pairs_Å": {"Bi–Bi": 3.95}, "lowest_mixture_of_other_formulas": [{"formula": "Bi2Se3", "space_group": "R-3m", "share_of_atoms": 0.5, "formation_energy_eV_per_atom": -0.439, "structure_is_from": "the Materials Project"}, {"formula": "TeSe2", "space_group": "C2", "share_of_atoms": 0.4, "formation_energy_eV_per_atom": -0.014, "structure_is_from": "the Materials Project"}, {"formula": "Te2Se", "space_group": "C2", "share_of_atoms": 0.1, "formation_energy_eV_per_atom": -0.019, "structure_is_from": "our own calculations"}], "energy_above_that_mixture_meV_per_atom": 127}, "structure": {"cell": {"a": 6.873, "b": 4.35, "c": 10.546, "beta": 99.24}, "sites": [["Bi", "2e", 0.2367, 0.25, 0.488], ["Te", "2e", 0.3842, 0.25, 0.8508], ["Se", "2e", 0.5661, 0.25, 0.3326], ["Se", "2e", 0.7227, 0.25, 0.9726], ["Se", "2e", 0.951, 0.25, 0.6608]], "relaxed_in": "r²SCAN+rVV10", "before_relaxation": {"source": "a calculated one from the Alexandria database", "space_group": "P2_1/m", "cell": {"a": 7.179, "b": 4.369, "c": 10.658, "beta": 100.67}, "sites": [["Bi", "2e", 0.2317, 0.25, 0.4856], ["Te", "2e", 0.3878, 0.25, 0.8478], ["Se", "2e", 0.561, 0.25, 0.3382], ["Se", "2e", 0.7154, 0.25, 0.982], ["Se", "2e", 0.9689, 0.25, 0.6618]]}}, "notes_on_the_results": {"notes": ["A learned potential took the relaxation's first steps, and DFT finished it. Its relaxation looked for no distortion of lower symmetry, except any that an order of spins or orbitals brings. A separate calculation of its harmonic phonons, in the same method, gave an imaginary mode. That may mean that the crystal would distort at 0 K, but in a metal or a magnet it can also be only an error of that calculation. These values are for the structure as given.", "Through its 6 Se, Bi shares a face with 1 Te, edges with 6 Bi, and corners with 6 Te. Through its 6 Se, Te shares a face with 1 Bi, edges with 4 Te, and corners with 6 Bi.", "The strongest bonds, judged by their lengths, form a three-dimensional network, which would be layers without the Te–Se bonds of 3.03 Å or more.", "No lower state came from starting with parallel or opposed spins. The first, coarse run had moments, which died in the relaxation.", "Its electrons could fill whole bands, but these overlap the next by at least 1.21 eV."]}, "run_times": {"relaxation_and_ground_state": ["The learned potential PET-MAD, first guess at the structure, which DFT may not use (10 atoms): 12 s on 4 vCPUs (Intel Xeon).", "r²SCAN+rVV10 single point, 7 runs: from 10 s (10 atoms, 120 k-points, light settings) to 35 s (20 atoms, 60 k-points, spin-polarised, light settings) on 4 vCPUs, summing to 2.6 min.", "r²SCAN+rVV10 single point, 2 runs (spin-polarised, light settings): 10 s (10 atoms, 100 k-points) and 14 s (20 atoms, 60 k-points) on 16 vCPUs.", "r²SCAN+rVV10 single point, 2 runs (20 atoms, spin-polarised, light settings): 3 s (50 k-points) and 4 s (60 k-points) on one H100 GPU.", "r²SCAN+rVV10 relaxation (10 atoms, 126 k-points, spin-polarised, 11 steps): 3.0 min on 4 vCPUs (Intel Xeon Platinum 8259CL).", "r²SCAN+rVV10 relaxation (10 atoms, 126 k-points, spin-polarised, 11 steps): 7 s on one H100 GPU.", "r²SCAN+rVV10 relaxation (10 atoms, 294 k-points, 6 steps): 39 s on 16 vCPUs (Intel Xeon).", "r²SCAN+rVV10 single point with band energies (10 atoms, 150 k-points, bands at 190 k-points): 17 s on 16 vCPUs (Intel Xeon).", "r²SCAN+rVV10 single point with density of states (10 atoms, 72 k-points, 576-point k-mesh for the density of states): 22 s on 4 vCPUs (AMD EPYC 9R45).", "r²SCAN+rVV10+SOC single point with density of states (10 atoms, 72 k-points, 576-point k-mesh for the density of states): 4 s on one H100 GPU.", "Together these used 46 vCPU-minutes and 18 s of an H100."]}}